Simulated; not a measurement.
{"formula": "Ga4SnSb2Se", "space_group": "I-42m", "property": "point defect", "of": {"defect": "Mn on Ga's site"}, "method": {"name": "HSE06 supercell at one k-point, with the atoms held where r²SCAN+rVV10 left them after a search in PBEsol, and corrected for its size", "program": "VASP 6.6.1, with our DFT code for the band gap and the permittivities, our DFT code for the step to the valence-band top, and pydefect 0.10.1 for the correction", "known_error": "Twelve levels of V to Ni in five semiconductors, none an oxide or halide, lay 0.2 eV too near the valence band on average and up to 0.75. Any check of this hybrid's levels against measurement, here or in the notes, used r²SCAN's step from the supercell's highest filled level to the valence-band top. None was repeated with the hybrid's own step, which is used here. That step is calculated in our DFT code, and is taken to be the same in VASP."}, "notes": ["Where Mn has a partly filled d or f shell, its levels are less sure, since its structures and spins come from semilocal functionals, and a hybrid too can misplace such a shell.", "Only the nearest neighbours are listed, so longer bonds may be left out.", "The remaining notes are on the crystal's structure and ground state.", "The ground state's two gaps alone don't show whether spin–orbit coupling has inverted the bands.", "With spin–orbit coupling a gap in r²SCAN+rVV10 is usually too narrow, unless the bands are inverted, so it needn't be nearer the real one than the gap without."], "caution": "Some of these results are doubtful; see the notes after them.", "structure": {"cell": {"a": 6.032, "c": 12.081}, "sites": [["Ga", "8i", 0.2473, 0.2473, 0.3778], ["Sn", "2a", 0, 0, 0], ["Sb", "4d", 0, 0.5, 0.25], ["Se", "2b", 0, 0, 0.5]], "relaxed_in": "r²SCAN+rVV10", "starting_structure": "a calculated one from the Alexandria database"}, "values": {"host_band_gap_eV": 0.67, "stable_charges": [0, -1], "transition_levels": [{"charges": "0/-1", "above_valence_band_eV": null, "below_conduction_band_eV": null}]}, "ground_state": {"method": "r²SCAN+rVV10", "program": "our DFT code", "energy_above_hull_meV_per_atom": 47, "magnetic_order": "none"}, "notes_on_the_results": {"notes": ["Charges from +4 to −2 were calculated, in a supercell of 48 atoms whose images lie 11.3 Å apart. There, at one mean-value k-point, away from Γ, VASP relaxed 35 defect structures with PBEsol, and then, with r²SCAN+rVV10, the best at each charge that the defect held. A relaxation stops, often at its first step in the second functional, once it is predicted to gain under 4 meV more in the first or 8 meV in the second, and that gain is counted. One that runs out of steps may have up to 50 meV left. The size correction (after Kumagai and Oba) uses a static permittivity of 16.0 to 17.5 by axis, from our DFT code's perturbation theory with r²SCAN. That functional gives this crystal a direct gap of only 0.35 eV, so the permittivity is a rough one, from a coarse k-mesh that avoids the points of high symmetry.", "VASP then ran HSE06 on five of the defect's structures and on the perfect cell, with the atoms held. Those are the states that were stable in r²SCAN or might become so, with any other spin that lay lowest in PBEsol but that neither of the two could hold, and the hybrid hasn't tested any other charge. The valence-band top is the perfect cell's highest level, moved by HSE06's own step from its k-point to the true top, and the gap of 0.7 eV is HSE06's by our DFT code. These values leave out spin–orbit coupling, which narrows the ground state's gap by 0.12 eV. The step from the perfect cell's highest filled level to the valence-band top is 0.39 eV, by two HSE06 runs in our DFT code on r²SCAN+rVV10's structures: the perfect supercell at its one k-point, and the crystal's own cell on a k-mesh. Having only one k-point shifts that level, usually downwards through the exact exchange, and counting the step from it cancels that error.", "A carrier is widely spread in the hybrid. In so small a cell its exchange with itself and the size correction then make its level too deep, so that isn't settled. In our tests such acceptors came out 0.15 to 0.35 eV deeper than measured.", "As the Fermi level rises through the gap, the defect's charge goes from 0 to −1. (0/−1) isn't settled, and came out 0.18 eV above the valence-band top and 0.49 eV below the conduction-band bottom. No positive state was found to be stable in the gap (though the crossing (+1/0) lies only 0.13 eV inside the valence band).", "Counting from the valence-band top, the study from r²SCAN+rVV10's energies, in the same gap, has (0/−1) at 0.10 eV.", "At a charge of 0, with four unpaired electrons and 90% of the atoms' spin on one Mn, it has 1 Se at 2.47 Å, 2 Sb at 2.68 Å and 1 Sn at 2.72 Å, where Ga had 1 Se at 2.57 Å, 1 Sn at 2.61 Å and 2 Sb at 2.63 Å, and lies 0.3 Å off the site. At a charge of −1, with five unpaired electrons and 94% of the atoms' spin on one Mn, it has 1 Se at 2.49 Å, 2 Sb at 2.67 Å and 1 Sn at 2.69 Å, where Ga had 1 Se at 2.57 Å, 1 Sn at 2.61 Å and 2 Sb at 2.63 Å, and lies 0.3 Å off the site.", "In HSE06 some of the charge is in a band at a charge of +4 and +2, so those are left out.", "At a charge of 0 a carrier has a wide orbital, which in so small a cell gains up to 0.10 eV too much by exchange with itself, so it may be bound that much less.", "The remaining notes are on the crystal's structure and ground state.", "In r²SCAN+rVV10, a gap as narrow as this crystal's is often half the real one, or less."]}, "run_times": {"this_property": ["Our DFT code, r²SCAN single point, 2 runs (8 atoms): 7 s (75 k-points) and 12 s (200 k-points) on 4 vCPUs (AMD EPYC).", "Our DFT code, r²SCAN single point with band energies, 4 runs (8 atoms, 5×5×5 k-mesh): from 6 s (bands at 4 k-points) to 19 s (bands at 70 k-points) on 4 vCPUs, summing to 44 s.", "Our DFT code, HSE06 single point with band energies (8 atoms, 75 k-points, bands at 2 k-points): 41 s on 16 vCPUs (AMD EPYC).", "Our DFT code, r²SCAN DFPT permittivity and Born charges with their ground state (8 atoms, 75 k-points): 9.6 min on 4 vCPUs (AMD EPYC 9R45).", "Our DFT code, r²SCAN DFPT Γ-point phonons with their ground state (8 atoms, 75 k-points): 12 min on 16 vCPUs (AMD EPYC).", "pydefect, finite-size charge corrections, 40 runs: 2 to 3 s each on 4 vCPUs, summing to 87 s.", "Our DFT code, HSE06 single point of the perfect supercell for the step to the valence-band top (48 atoms, 1 k-point): 25 s on 16 vCPUs (Intel Xeon).", "Our DFT code, HSE06 single point with band edges for the step to the valence-band top (8 atoms, 100 k-points): 21 s on 16 vCPUs (Intel Xeon).", "Its runs, timed or not, include those on the perfect crystal, and the semilocal search for the defect's structures."]}}